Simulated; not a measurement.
{"formula": "Tl2Ag2PaSe4", "space_group": "C2/m", "property": "orbital make-up of the electronic states", "method": {"name": "r²SCAN+rVV10, with Löwdin's projections of the states", "program": "our DFT code", "known_error": "In our tests on 61 crystals, our DFT code and VASP agreed within 0.05 eV on a centre and 1 point on a share nine times in ten, but another choice of orbitals often changes a share by 10 to 60% of itself, and typically moves a centre by 0.1 eV, or by 0.3 for an early metal's d and 0.7 for a metal's p."}, "notes": ["Our DFT code projects the states on free atoms' orbitals, made orthogonal by Löwdin's method, and our own script averages over energy, so counts and shares are approximate.", "A shell's centre is the mean energy of the middle 80% of its filled states, over all its element's atoms, and its marks are the means around their 10% and 90% points. Its count includes its share of the bonds, so a formally empty shell has one too.", "Energies are from the valence-band top, and states are counted down to −12 eV, or −17 for Tl 6s, Tl 6p, Pa 6d and Se 4p. A shell may have gaps between its marks, so its centre is a mean and needn't be a level. Weight in a distant band can pull a mark far out, and the centre too.", "In reality the 5f states of Pa are much changed by spin–orbit coupling and by correlation, which are left out, so their figures are only a rough guide.", "The shares of the highest filled and the lowest empty state are means over any states that are degenerate with them. Those within 0.3 eV can differ, since a flatter band nearby can outweigh that state.", "The rest of the states lies in shells that aren't named, such as most elements' outer s, or in no orbital, as between the atoms. Most metals' empty p shells aren't projected on, so their neighbours' counts and shares take in part of that weight.", "The d shell of Pa is wide enough to take in part of the neighbours' states, so its weight in the filled states can be too high.", "These states are calculated without spin–orbit coupling, which would split Se 4p and Tl 6p, and could mix or swap the make-up of the band edges.", "The remaining notes are on the crystal's structure and ground state.", "Few compounds of Pa have been made, so a missing competing phase is likelier than usual.", "A partly filled 5f shell has several states in r²SCAN, and a calculation can end in one that is up to 0.1 eV per atom above the lowest, with another gap and another ranking of the magnetic orders.", "r²SCAN puts the filled 5f levels of protactinium too high and the empty ones too low, so the real gap may be much wider than r²SCAN's.", "The ground state's band edges weren't searched for again with spin–orbit coupling, so its gap with that may be too wide. The ground state's two gaps alone don't show whether spin–orbit coupling has inverted the bands.", "With spin–orbit coupling a gap in r²SCAN+rVV10 is usually too narrow, unless the bands are inverted, so it needn't be nearer the real one than the gap without.", "r²SCAN+rVV10 can choose the wrong magnetic order, or give one to a crystal that really has none."], "caution": "The crystal's structure or ground state is in some doubt; see the notes after the results.", "values": {"filled_shells": {"Tl 6s": {"electrons_per_atom": 1.9, "centre_eV": -5.47, "lower_mark_eV": -7.1, "upper_mark_eV": -2.1}, "Tl 6p": {"electrons_per_atom": 1.0, "centre_eV": null, "lower_mark_eV": null, "upper_mark_eV": -2.1}, "Ag 4d": {"electrons_per_atom": 9.8, "centre_eV": -4.67, "lower_mark_eV": -5.6, "upper_mark_eV": -2.8}, "Pa 6d": {"electrons_per_atom": 2.4, "centre_eV": null, "lower_mark_eV": null, "upper_mark_eV": -2.2}, "Pa 5f": {"electrons_per_atom": 1.9, "centre_eV": -0.94, "lower_mark_eV": -3.1, "upper_mark_eV": 0.0}, "Se 4p": {"electrons_per_atom": 4.5, "centre_eV": -3.26, "lower_mark_eV": -5.7, "upper_mark_eV": -1.6}}, "shares_within_0.3_eV_of_the_valence_band_top_percent": {"Pa 5f": 97, "Se 4p": 1, "Tl 6p": 1, "Ag 4d": 1}, "shares_within_0.3_eV_of_the_conduction_band_bottom_percent": {"Tl 6p": 30, "Pa 6d": 16, "Pa 5f": 14, "Se 4p": 11, "Ag 4d": 1, "the rest": 29}, "shares_of_the_highest_filled_state_percent": {"Pa 5f": 98, "Se 4p": 1, "Ag 4d": 1}, "shares_of_the_lowest_empty_state_percent": {"Tl 6p": 37, "Pa 6d": 13, "Se 4p": 12, "Ag 4d": 1, "the rest": 36}}, "structure": {"cell": {"a": 14.455, "b": 4.286, "c": 9.461, "beta": 126.67}, "sites": [["Tl", "4i", 0.3721, 0, 0.2957], ["Ag", "4i", 0.3079, 0, 0.6265], ["Pa", "2a", 0, 0, 0], ["Se", "4i", 0.0725, 0, 0.3575], ["Se", "4i", 0.3445, 0, 0.9378]], "relaxed_in": "r²SCAN+rVV10", "starting_structure": "a calculated one, made by putting other elements into a structure from the Materials Project or the Crystallography Open Database and relaxing it with the learned potential PET-OMat"}, "ground_state": {"method": "r²SCAN+rVV10", "program": "our DFT code", "energy_above_hull_meV_per_atom": 0, "magnetic_order": "antiferromagnetic"}, "notes_on_the_results": {"notes": ["Part of Tl 6p lies far down, among the s bands, which pull its lower mark down to −13.4 eV, and can pull its centre too, which comes out at −5.16 eV, so neither is given as a value.", "Part of Pa 6d lies far down, among the s bands, which pull its lower mark down to −13.5 eV, and can pull its centre too, which comes out at −4.86 eV, so neither is given as a value.", "The remaining notes are on the crystal's structure and ground state.", "The ground state's moments on protactinium are the spins alone, without the orbital moments that spin–orbit coupling brings. The real moments on protactinium, and their order, may be quite different, or they may vanish."]}, "run_times": {"this_property": ["Our DFT code, r²SCAN+rVV10 single point with density of states (18 atoms, 4×4×4 k-mesh, 448-point k-mesh for the density of states, spin-polarised): 16 min on 16 vCPUs (Intel Xeon)."]}}